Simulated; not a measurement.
{"formula": "Rb6MnI8", "space_group": "R-3", "property": "Bader charges", "method": {"name": "r²SCAN+U+rVV10 (U = 1.7 eV on Mn), with Bader's analysis of the density", "program": "our DFT code", "known_error": "In our tests on over 100 crystals, our DFT code's and VASP's mean charges of an element differed by 0.01 e in the median, and by about 0.3 e at most, in perchlorates, where our DFT code's match a calculation with all the electrons."}, "notes": ["Sites are numbered by element in the order of the structure's list, and are given only where an element's atoms differ by 0.05 e or more.", "A Bader charge is not an oxidation state: in a salt it's usually smaller, and in an alloy it also counts how the atoms share the space.", "Our own script averages the atoms' charges, and gives any maximum of the density on a bond between two like atoms of a non-metal or metalloid to those atoms.", "The values leave out spin–orbit coupling.", "The remaining notes are on the crystal's structure and ground state.", "In our tests on five chlorides and bromides, the gap in r²SCAN with a U was up to 1.5 eV too narrow.", "With spin–orbit coupling a gap in r²SCAN+U+rVV10 is usually too narrow, so it needn't be nearer the real one than the gap without.", "r²SCAN+U+rVV10 can choose the wrong magnetic order, or give one to a crystal that really has none."], "caution": "The crystal's structure or ground state is in some doubt; see the notes after the results.", "structure": {"cell": {"a": 10.521, "c": 20.816}, "sites": [["Rb", "18f", 0.0186, 0.4067, 0.9197], ["Mn", "3a", 0, 0, 0], ["I", "6c", 0, 0, 0.3457], ["I", "18f", 0.0085, 0.2355, 0.082]], "relaxed_in": "r²SCAN+U+rVV10 (U = 1.7 eV on Mn)", "starting_structure": "a calculated one from the Alexandria database"}, "values": {"mean_charges_e": {"Rb": 0.82, "Mn": 1.24, "I": -0.77}, "charges_of_unlike_sites_e": {"I1": -0.82, "I2": -0.76}, "mean_basin_volumes_Å3": {"Rb": 29.6, "Mn": 14.3, "I": 54.5}}, "ground_state": {"method": "r²SCAN+U+rVV10", "program": "our DFT code", "energy_above_hull_meV_per_atom": 31, "magnetic_order": "ferromagnetic", "kind_of_order_is_decided_in_this_method": false}, "notes_on_the_results": {"notes": ["The basins leave out 6% of the cell, where the density is under 0.001 electrons per bohr³.", "The remaining notes are on the crystal's structure and ground state.", "The magnetic order is undecided, since the lowest states are too close to rank with confidence. The spins lie 9.2 Å or more apart and hardly couple, so they would be paramagnetic at all but the lowest temperatures.", "The gap depends on the order: in r²SCAN+U+rVV10 and on the same k-points, another state, with opposed spins and no net moment, has a gap that is 0.12 eV wider."]}, "run_times": {"this_property": ["Our DFT code, r²SCAN+U+rVV10 single point with Bader charges (15 atoms, 4×4×4 k-mesh, spin-polarised): 36 s on 16 vCPUs (Intel Xeon)."]}}